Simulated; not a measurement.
{"formula": "Ta2O5", "space_group": "C2/c", "property": "point defect", "of": {"defect": "Er on Ta's site"}, "method": {"name": "HSE06 supercell at one k-point, with the atoms relaxed from where r²SCAN left them after a search in PBEsol, and corrected for its size, with r²SCAN's changes of energy in a larger supercell of 168 atoms, with the 4f electrons of Er held in the core, as many as Er³⁺ has", "program": "VASP 6.6.1, with our DFT code for the band gap and the permittivities, and pydefect 0.10.1 for the correction", "known_error": "This sort of defect wasn't checked systematically, but donors' levels deeper than 0.1 eV were 0.3 eV from measured ones on average, and anion vacancies' 0.5 eV; any level at which the 4f shell of Er gains or loses an electron is missing, and so is any charge that needs one; it binds localised holes less deeply than our study in r²SCAN, by up to 2 eV in the widest gaps; those tests had no larger supercell and no relaxation in the hybrid. This method failed a later check on impurities of many sorts, though it would have passed without the cases in Ge. It missed 11 of 52 measured levels, and we allowed at most a fifth. With each missed one put at a band edge, it was off by 17% of the gap on average, and a guess of mid-gap by 24%. That leaves out 54 more, which it hadn't settled or hadn't been run for. Of the 33 in hosts other than Ge it missed 2, and was off by 9%, against that guess's 24%."}, "notes": ["Charges from 0 to −2 were calculated, in a supercell of 70 atoms whose images lie 9.7 Å apart. There, at one mean-value k-point, away from Γ, VASP relaxed 28 defect structures with PBEsol, and then, with r²SCAN, the best at each charge that the defect held. A relaxation stops, often at its first step in the second functional, once it is predicted to gain under 4 meV more in the first or 8 meV in the second, and that gain is counted. One that runs out of steps may have up to 50 meV left. The size correction (after Kumagai and Oba) uses a static permittivity of 20 to 47 by axis.", "This Er has no valence electron left to give once the defect's charge is −2, so at 0 the further holes are on the host's atoms. Only the nearest neighbours are listed, so longer bonds may be left out.", "The remaining notes are on the crystal's structure and ground state.", "In a wide-gap oxide of Ti, V, Nb, Ta, Mo or W, the gap in r²SCAN is typically 0 to 15% below the measured edge of absorption, by our tests."], "caution": "Some of these results are doubtful; see the notes after them.", "values": {"host_band_gap_eV": 4.7, "stable_charges": [0, -1, -2], "further_charges_may_be_stable": true, "transition_levels": [{"charges": "0/-1", "above_valence_band_eV": 1.1, "below_conduction_band_eV": 3.6}, {"charges": "-1/-2", "above_valence_band_eV": 1.13, "below_conduction_band_eV": 3.57}], "capture_of_a_carrier": {"charge_before": -1, "captures": "electron", "zero_phonon_line_eV": 3.57, "relaxation_energy_eV": 1.64, "mean_phonon_energy_meV": 51, "huang_rhys_factor": 32.3, "classical_barrier_to_nonradiative_capture_eV": 0.57, "emission_peak_if_radiative_eV": 1.93, "emission_width_at_300_K_eV": 0.78}}, "structure": {"cell": {"a": 12.82, "b": 4.867, "c": 5.534, "beta": 103.83}, "sites": [["Ta", "8f", 0.1403, 0.2463, 0.2653], ["O", "4e", 0, 0.1032, 0.25], ["O", "8f", 0.1103, 0.4452, 0.975], ["O", "8f", 0.2049, 0.0707, 0.6276]], "relaxed_in": "r²SCAN", "starting_structure": "a calculated one from the Open Quantum Materials Database"}, "ground_state": {"method": "r²SCAN", "program": "our DFT code", "energy_above_hull_meV_per_atom": 0, "magnetic_order": "none"}, "notes_on_the_results": {"notes": ["VASP then relaxed the perfect cell and three of the defect's structures in HSE06, on the same lattice. The perfect cell's atoms moved by up to 0.04 Å, which gained 0.08 eV, and the defect's structures were given the same moves beforehand. The valence-band top is the perfect cell's highest level, moved by r²SCAN's step from its k-point to the true top. The gap of 4.70 eV is HSE06's by our DFT code on r²SCAN's structure, plus the 0.01 eV by which relaxing widened it at the cell's k-point. These values leave out spin–orbit coupling, which narrows the ground state's gap by 0.04 eV.", "With r²SCAN, VASP also relaxed the states that are stable or nearly so in a larger supercell, of 168 atoms whose images lie 12.8 Å apart, and corrected them likewise. That changed their energies by +0.03 eV at 0, −0.01 eV at −1 and +0.02 eV at −2. HSE06 wasn't run in that cell, and its energies at those charges are given the same changes.", "As the Fermi level rises through the gap, the defect's charge goes from 0 to −1, then −2. (0/−1) lies 1.10 eV above the valence-band top and 3.60 eV below the conduction-band bottom. (−1/−2) lies 1.13 eV above the valence-band top and 3.57 eV below the conduction-band bottom. No positive state was found to be stable in the gap.", "Counting from the valence-band top, the study from r²SCAN's energies, in HSE06's gap of 4.69 eV on r²SCAN's structure, has (0/−1) unsettled at 0.84 eV; (−1/−2) at 1.18 eV. That study's energy at a charge of −1 isn't plain r²SCAN's, whose self-interaction tends to spread a carrier. The trapped hole's energy is taken from its orbital, as calculated in the same structure without that carrier.", "At a charge of −2, it has 6 O at 2.08 to 2.32 Å, where Ta had 6 O at 1.83 to 2.15 Å. At a charge of −1, with one unpaired electron and 77% of the atoms' spin on one O, it has 6 O at 2.10 to 2.31 Å, where Ta had 6 O at 1.83 to 2.15 Å. At a charge of 0, it has 6 O at 2.06 to 2.35 Å, where Ta had 6 O at 1.83 to 2.15 Å, and lies 0.3 Å off the site, and one O atom has moved 0.7 Å off its site, and two O have formed a bond of 1.48 Å.", "The defect's own relaxation in HSE06 gained 0.02 eV at 0, 0.02 eV at −1 and 0.01 eV at −2. With self-interaction taken out, the study in r²SCAN traps a hole 1.18 eV from the valence-band top, at a charge of −1. Methods can differ by half an eV or more on such a carrier, even on one structure.", "At a charge of −1 the defect can capture an electron from the conduction-band bottom, which frees 3.57 eV. The atoms then move, by 3.7 amu^½ Å in mass-weighted distance, and give 1.64 eV to phonons, so the emission peaks at 1.93 eV. Of that relaxation, 0.36 eV is the correction for the cell's size, mostly for the ions' polarisation beyond it. The motion and its forces are only those within the cell. By the forces that set off that motion, the phonons' mean energy is 51 meV, and so the Huang–Rhys factor is 32. That makes the band 0.68 eV wide at half its height in the cold, and 0.78 eV at 300 K. The two states' parabolas cross 0.57 eV up, which is the classical barrier to capture without light. Any error in HSE06's gap passes into these energies. Stiff modes rule the phonons' mean energy, so the Huang–Rhys factor is a lower bound. This isn't the light of a transition within Er's own d or f shells, which wasn't calculated. In our one test, HSE06 put the emission of C in GaN 0.6 eV too low.", "The 4f electrons of Er are held in the core, so any band edge, level or trapping that they would bring is left out. No run was made at a positive charge, since the search stops where PBEsol shows no level of the defect's own for more holes, so such a state isn't ruled out.", "The charge −1 is stable by only 0.01 eV, which is within this method's error, so it may not be stable at all. In such a compound of Ta, HSE06's gap may be too wide as well as too narrow, and the levels' depths err with it.", "The functionals r²SCAN, HSE06 and DD-RSH-CAM agree that this defect can turn negative (an acceptor level), and that it is stable at a charge of 0, −1 and −2. A level counts here however deep it is, and needn't dope the crystal. Further charges may be stable in each. Of the levels that can be compared, (−1/−2) differs most: r²SCAN, HSE06 and DD-RSH-CAM put it 25%, 24% and 37% of the way up their gaps, and differ by 13% of the gap. Levels that aren't settled in r²SCAN are left out of this comparison, and the functionals may differ more on those. These results aren't independent: each hybrid starts from r²SCAN's structures and spins and tries no other charge, and r²SCAN takes HSE06's band edges.", "Across a series of dopants on Ta's site in this crystal, r²SCAN, HSE06 and DD-RSH-CAM mostly agree on the trend of the levels that all three give as values. Among 12 dopants, 37 pairs of those levels have the same charges and lie at least 5% of the gap apart in some functional, and all three put 31 of these pairs in the same order. That leaves out any level that one of them doesn't settle, on which they may agree less. On whether a dopant can turn positive, negative, both or neither anywhere in the gap, they agree for 11 of the 12 whose stable charges all three give."]}, "run_times": {"this_property": ["Our DFT code, r²SCAN single point (14 atoms, 60 k-points): 4 s on 4 vCPUs (AMD EPYC).", "Our DFT code, HSE06 single point with band energies (14 atoms, 36 k-points, bands at 7 k-points): 61 s on 16 vCPUs (AMD EPYC).", "Our DFT code, r²SCAN single point with band energies (14 atoms, 120 k-points, bands at 4 k-points): 8 s on 4 vCPUs (AMD EPYC).", "Our DFT code, r²SCAN DFPT Γ-point phonons, permittivity and Born charges with their ground state (14 atoms, 60 k-points, further k-points of its own for the field's response): 23 s on 16 vCPUs (AMD EPYC).", "pydefect, finite-size charge corrections, 21 runs: 2 to 6 s each on 4 vCPUs, summing to 59 s.", "Its runs, timed or not, include those on the perfect crystal, and the semilocal search for the defect's structures."]}}